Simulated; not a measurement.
{"formula": "CaMg2Ge2", "space_group": "I4/mmm", "property": "relaxed structure and formation energy", "method": {"name": "r²SCAN", "program": "dft", "known_error": "On alloys and other crystals with few anions or none in our tests, it missed measured formation enthalpies by 0.05 eV per atom and volumes by 1.5% on average. Its competing phases and elements may have used any of our builds. Put on one zero, their energies agreed within 0.13 meV per atom in nine of ten, but about one magnetic run in fifty ended in another state."}, "notes": ["A learned potential took the relaxation's first steps, and DFT finished it. No distortion of lower symmetry was looked for, except any that an order of spins or orbitals brings, so the crystal may be unstable against one.", "The hull is built from a list of measured and predicted phases of these elements, in the same method. Most of those were relaxed by a learned potential and then loosely by DFT, which in a few left the potential's cell as it was.", "The states at the Fermi level are averaged over about 0.1 eV.", "The formation energy is relative to fcc Ca, hcp Mg and diamond Ge.", "Our list of phases has no other structure of this formula, so none was compared."], "values": {"formation_energy_eV_per_atom": -0.472, "energy_above_hull_meV_per_atom": 44, "cohesive_energy_eV_per_atom": 3.13, "band_gap_eV": 0.0, "states_at_fermi_level_per_eV_per_atom": 0.28, "unenhanced_sommerfeld_coefficient_mJ_per_K2_per_mol_of_atoms": 0.66, "density_g_per_cm3": 3.51, "volume_Å3_per_atom": 22.14, "magnetic_order": "none", "dimensions_of_bonding": 3, "is_polar": false, "nearest_neighbours_Å": {"Ge–Ge": 2.51, "Mg–Ge": 2.72, "Ca–Ge": 3.36}, "neighbours": {"Ca": "8 Ge at 3.36 Å and 8 Mg at 3.60 Å", "Mg": "4 Ge at 2.72 Å, 4 Mg at 3.12 Å and 4 Ca at 3.60 Å", "Ge": "1 Ge at 2.51 Å, 4 Mg at 2.72 Å and 4 Ca at 3.36 Å"}, "lowest_mixture_of_other_formulas": [{"formula": "Mg2Ge", "space_group": "Fm-3m", "share_of_atoms": 0.4, "formation_energy_eV_per_atom": -0.351, "structure_is_from": "the Materials Project"}, {"formula": "CaMgGe", "space_group": "Pnma", "share_of_atoms": 0.4, "formation_energy_eV_per_atom": -0.661, "structure_is_from": "the Materials Project"}, {"formula": "CaGe2", "space_group": "R-3m", "share_of_atoms": 0.2, "formation_energy_eV_per_atom": -0.56, "structure_is_from": "the Materials Project"}], "energy_above_that_mixture_meV_per_atom": 44}, "structure": {"cell": {"a": 4.407, "c": 11.399}, "sites": [["Ca", "2a", 0, 0, 0], ["Mg", "4d", 0, 0.5, 0.25], ["Ge", "4e", 0, 0, 0.3898]], "relaxed_in": "r²SCAN", "before_relaxation": {"source": "a calculated one from the Alexandria database", "space_group": "I4/mmm", "cell": {"a": 4.426, "c": 11.542}, "sites": [["Ca", "2a", 0, 0, 0], ["Mg", "4d", 0, 0.5, 0.25], ["Ge", "4e", 0, 0, 0.3904]]}}, "notes_on_the_results": {"notes": ["The relaxed crystal is itself among the listed phases, one built by analogy with a form of CaZn₂Ge₂.", "No moments survive from a start with parallel spins.", "Its electrons could fill whole bands, but these overlap the next by at least 1.37 eV."]}, "run_times": {"relaxation_and_ground_state": ["The learned potential PET-MAD, first guess at the structure, which DFT may not use (5 atoms): 10 s on 4 vCPUs (Intel Xeon).", "r²SCAN single point, 4 runs (5 atoms): from 4 s (288 k-points, light settings) to 17 s (100 k-points, spin-polarised) on 4 vCPUs, summing to 36 s.", "r²SCAN relaxation (5 atoms, 400 k-points, 5 steps): 14 s on 4 vCPUs (Intel Xeon).", "r²SCAN single point with band energies (5 atoms, 400 k-points, bands at 184 k-points): 34 s on 4 vCPUs (Intel Xeon).", "Together these used 6.3 vCPU-minutes."]}}